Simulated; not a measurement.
{"formula": "CuAuIn2S4", "space_group": "Fmm2", "property": "point defect", "of": {"defect": "Cu on In's site"}, "method": {"name": "r²SCAN supercell at one k-point, searched from several starting structures in PBEsol, corrected for its size, and set against HSE06's band edges", "program": "VASP 6.6.1, with our DFT code for the band edges and the permittivity, and pydefect 0.10.1 for the correction"}, "notes": ["Charges from +4 to −4 were calculated, in a supercell of 48 atoms whose images lie 10.6 Å apart. There, at one mean-value k-point, away from Γ, VASP relaxed 35 defect structures with PBEsol, and then, with r²SCAN, the best at each charge that the defect held. A relaxation stops, often at its first step in the second functional, once it is predicted to gain under 4 meV more in the first or 8 meV in the second, and that gain is counted. One that runs out of steps may have up to 50 meV left. The size correction (after Kumagai and Oba) uses a static permittivity of 10.2 to 12.8 by axis.", "Where Cu has a partly filled d or f shell, its levels are less sure, since r²SCAN misplaces such a shell.", "The remaining notes are on the crystal's structure and ground state.", "r²SCAN puts Cu's and Ag's filled d levels too high, so such a compound's gap is typically 0.6 to 1.1 eV too narrow, and can close."], "caution": "Some of these results are doubtful; see the notes after them.", "structure": {"cell": {"a": 7.994, "b": 7.987, "c": 11.441}, "sites": [["Cu", "4a", 0, 0, 0], ["Au", "4a", 0, 0, 0.4008], ["In", "8b", 0.25, 0.25, 0.2263], ["S", "8c", 0, 0.2469, 0.0972], ["S", "8d", 0.2151, 0, 0.8612]], "relaxed_in": "r²SCAN", "starting_structure": "a calculated one from the Alexandria database"}, "values": {"host_band_gap_eV": 1.75, "stable_charges": [0, -1, -2], "further_charges_may_be_stable": true, "transition_levels": [{"charges": "0/-1", "above_valence_band_eV": null, "below_conduction_band_eV": null}, {"charges": "-1/-2", "above_valence_band_eV": 1.26, "below_conduction_band_eV": 0.49}], "formation_energy_with_fermi_level_at_valence_band_top_eV": {"0": null, "-1": 1.48, "-2": 2.74}, "formation_energy_with_fermi_level_in_mid_gap_eV": 0.61, "growth_for_these_energies": {"favours_the_defect": "most", "chemical_potentials_from_elements_at_0_K_eV": {"Cu": -0.51, "In": -1.71}, "in_equilibrium_with": ["the phases into which the crystal would decompose, in its place", "solid AuInS₂ from OQMD", "solid CuInS₂ from the Materials Project", "solid AuS from our own calculations"]}, "opposite_growth": {"chemical_potentials_from_elements_at_0_K_eV": {"Cu": -0.42, "In": -1.36}, "in_equilibrium_with": ["the phases into which the crystal would decompose, in its place", "elemental Au", "solid AuInS₂ from OQMD", "solid CuInS₂ from the Materials Project", "solid CuIn₅S₈ from the Materials Project"], "adds_to_formation_energy_eV": 0.27}, "unpaired_electrons": {"0": 2, "-1": 1, "-2": 0}}, "ground_state": {"method": "r²SCAN", "program": "our DFT code", "energy_above_hull_meV_per_atom": 51, "magnetic_order": "none"}, "notes_on_the_results": {"notes": ["Aligned by the mean electrostatic potential, HSE06's valence-band top lies 0.65 eV below r²SCAN's, and its conduction-band bottom 0.12 eV above r²SCAN's, whose gap is 0.98 eV with the supercell's settings. These values leave out spin–orbit coupling, which hardly changes the ground state's gap. Unless it is said below, a deep level stays put while those edges move, so its depth changes by that edge's shift.", "At a charge of 0 the hole has a wide orbital made of the band's own states, so that hole's energy is counted from the valence-band top, and moves with it from r²SCAN to HSE06. It isn't clear whether one of its orbitals shifts with a band edge from r²SCAN to HSE06, which leaves its acceptor level (between 0.10 and 0.75 eV above the valence-band top) unsettled.", "At a charge of −2, it has 4 S at 2.31 to 2.35 Å, where In had 4 S at 2.49 to 2.54 Å, and 2 Au atoms have moved 1.0 to 1.3 Å off their sites. At a charge of −1, with one unpaired electron and 30% of the atoms' spin on two Cu, it has 4 S at 2.33 to 2.37 Å, where In had 4 S at 2.49 to 2.54 Å, and one Au atom has moved 1.8 Å towards the defect's site. At a charge of 0, with two unpaired electrons and 43% of the atoms' spin on five Cu, it has 4 S at 2.33 Å, where In had 4 S at 2.49 to 2.54 Å, and 2 Au atoms have moved 1.2 to 1.3 Å towards the defect's site.", "These energies put the crystal 51 meV per atom above its competing phases of other formulas, so it is taken as level with them, which narrows the chemical potentials' range or fixes them.", "The following capture's numbers are only for information, and aren't settled, since its level may in truth be shallow. At a charge of −2 the defect can capture a hole from the valence-band top, which frees 1.26 eV. The atoms then move, by 19.6 amu^½ Å in mass-weighted distance, and give 0.13 eV to phonons, so the emission peaks at 1.13 eV. Of that relaxation, 0.06 eV is the correction for the cell's size, mostly for the ions' polarisation beyond it. The motion and its forces are only those within the cell. They relax too little within the cell for the phonons' energy to be told from noise, but by a classical estimate the band is 0.20 eV wide at half its height at 300 K. As it came, that energy is 13 meV, for a Huang–Rhys factor of 10.2, which is only for information. The two states' parabolas cross 2.4 eV up, which is the classical barrier to capture without light. Any error in HSE06's gap passes into these energies.", "These numbers aren't settled, and are only for information. With the Fermi level at the valence-band top, the formation energy came out at 3.26 eV at a charge of +3, 2.60 eV at +2 and 1.39 eV at 0. Counted from the valence-band top, the runs put the level (0/−1) at 0.10 eV.", "With the Fermi level at the valence-band top, the formation energy is 3.01 eV at a charge of +4 and 1.49 eV at +1. By these runs those charges are never stable, and in a larger cell the defect may not keep them.", "With the Fermi level less than 0.38 eV below the conduction-band bottom its energy is below zero, so it would form until it had pushed the Fermi level back. No growth is in equilibrium with so unstable a crystal. Its own atoms' chemical potentials are on average 0.05 eV higher than those that are used, and one element's may be many times that, which would shift the formation energies, but not the levels.", "The depth of the level (−1/−2) is nearly all the valence-band top's move to HSE06's and the size correction, so it may in truth be shallow. Each charge's spin was chosen at a k-point that splits degenerate levels, and in PBEsol unless another came close there, so a higher one may be the true one. Only the nearest neighbours are listed, so longer bonds may be left out."], "on_the_method": {"known_error": "This sort of defect wasn't checked systematically, but donors' levels deeper than 0.1 eV were 0.4 eV from measured ones on average, and anion vacancies' 0.6 eV; formation energies were 0.5 eV off for Schottky and Frenkel pairs, nearly all in halides, and a like calculation of neutral oxygen vacancies was 0.8 eV off."}}, "run_times": {"this_property": ["Our DFT code, r²SCAN single point (8 atoms, 4×4×4 k-mesh): 11 s on 4 vCPUs (Intel Xeon).", "Our DFT code, HSE06 single point with band energies (8 atoms, 75 k-points, bands at 1 k-point): 56 s on 16 vCPUs (Intel Xeon).", "Our DFT code, r²SCAN single point with band energies (8 atoms, 5×5×5 k-mesh, bands at 4 k-points): 10 s on 4 vCPUs (Intel Xeon).", "Our DFT code, r²SCAN DFPT Γ-point phonons, permittivity and Born charges with their ground state (8 atoms, 128 k-points, 432-point k-mesh for the density and further k-points of its own for the field's response): 2.1 min on 16 vCPUs (Intel Xeon).", "pydefect, finite-size charge corrections, 40 runs: 2 to 3 s each on 4 vCPUs (AMD EPYC), summing to 95 s.", "Its runs, timed or not, include those on the perfect crystal, and any on an element, but not those behind its hull of competing phases."]}}